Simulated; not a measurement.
{"formula": "Ge2SeS", "space_group": "R3m", "property": "vacancy", "of": {"defect": "Ge vacancy", "site": ["Ge", "3a", 0, 0, 0], "charge": 0}, "method": {"name": "r²SCAN+rVV10 supercell, relaxed in a fixed cell", "program": "dft", "known_error": "In 25 pure metals the vacancy's energy was 0.3 eV from the measured one on average and up to 1.1 eV off, and five vacancies other than O's in compounds with a gap were 0.2 to 1.1 eV too low; no alloy or metallic compound was checked, and of magnetic compounds only two oxides, whose O vacancies were 0.3 and 0.9 eV too high."}, "notes": ["It is in a supercell of 64 atoms that repeats every 12.2 Å.", "This functional tends to spread holes that may really be localised, with a distortion and a deep level, and no starting structure was made to localise a single one.", "Only the neutral defect was calculated, though in a crystal with a gap a charged one may cost less.", "An element's sites are numbered in the order in which the structure lists them."], "caution": "Some of these results are doubtful; see the notes after them.", "values": {"formation_energy_with_its_atom_put_in_its_element_eV": -0.09, "the_same_with_no_atom_moved_eV": 0.63, "element_as": "Ge (space group Fd-3m)", "change_of_net_moment_muB": 0.0}, "structure": {"cell": {"a": 3.591, "c": 26.787}, "sites": [["Ge", "3a", 0, 0, 0], ["Ge", "3a", 0, 0, 0.164], ["Se", "3a", 0, 0, 0.5513], ["S", "3a", 0, 0, 0.3819]], "relaxed_in": "r²SCAN+rVV10", "starting_structure": "a calculated one from the Alexandria database"}, "ground_state": {"method": "r²SCAN+rVV10", "program": "dft", "energy_above_hull_meV_per_atom": 96, "magnetic_order": "none"}, "notes_on_the_results": {"notes": ["Of the sites that DFT relaxed, the cheapest is Ge1. Since its energy is below zero, the perfect crystal would give up some Ge to the element.", "Relaxing moves the nearest atoms: 3 S by 0.17 Å outwards.", "The crystal's gap in r²SCAN+rVV10 is 0.38 eV, and the vacancy leaves 2.0 holes in the valence band or near it. Electrons or holes crowd the band of so small a cell, and an estimate of that, 0.44 eV, has been taken off the energy. Even so, the vacancy's energy can lie 0.5 eV from a lone one's.", "A learned potential (PET-OMat) gave DFT its first guesses. It also pushed the atoms around this vacancy to look for other minima, and the lowest that it reached in that way led DFT to a higher form. Two further starting structures for DFT had a new bond between two of the vacancy's anions. Those gave no clearly lower form. Also relaxed: Ge2, 0.25 eV higher (its largest move is Se's 0.45 Å and its shortest new contact is Ge–Se at 3.19 Å); Ge1 from a pushed guess, 0.54 eV higher (its largest move is Ge's 1.86 Å and its shortest new contact is Ge–S at 2.59 Å).", "The remaining notes are on the crystal's structure and ground state.", "Another structure of this formula, one from the Materials Project in space group Pmc2_1, lies 65 meV per atom below the crystal.", "In r²SCAN+rVV10, a gap as narrow as this crystal's is often half the real one, or less."]}, "run_times": {"this_property": ["The learned potential PET-OMat, relaxations of a supercell with a vacancy (63 atoms, 2 defect positions): 77 s on 16 vCPUs (AMD EPYC).", "r²SCAN+rVV10 relaxation in a fixed cell, 8 runs (9 k-points): from 53 s to 92 s (both of those: 63 atoms, 8 steps) on 16 vCPUs (AMD EPYC), summing to 9.7 min.", "r²SCAN+rVV10 single point, 17 runs (63 atoms): from 21 s (9 k-points) to 80 s (9 k-points, spin-polarised) on 16 vCPUs (AMD EPYC), summing to 14 min.", "r²SCAN+rVV10 single point, 2 runs (4 atoms): 7 s (144 k-points) and 9 s (432 k-points) on 4 vCPUs (AMD EPYC).", "Together these used 6.8 vCPU-hours.", "Its runs, timed or not, include those on the perfect crystal, but not any shared ones behind its element's energy."]}}